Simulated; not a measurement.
{"formula": "Ag2RuF8", "space_group": "C2/m", "property": "altermagnetism and spin splitting", "method": {"name": "r²SCAN", "program": "dft", "known_error": "Its classing of a given order agreed with a second analysis for all 137 antiferromagnets in our tests, so it is as sure as the calculated order and structure."}, "notes": ["These values belong to the calculated collinear order, which may well not be the real one, and another order would have others.", "In the calculated order, spins are parallel out to 4.38 Å, and opposed in all of the Ru–Ru pairs at 6.25 Å and in 2/3 at 7.58 Å. The real crystal's pattern can be another.", "The remaining notes are on the crystal's structure and ground state.", "Without a U, r²SCAN can turn an insulating oxide or halide with moments into a metal.", "r²SCAN can give a metal moments that are too large, or that the real one lacks, and can choose the wrong order."], "caution": "The crystal's structure or ground state is in some doubt; see the notes after the results.", "values": {"is_altermagnet": false, "largest_spin_moment_within_a_sphere_μB": 1.59}, "structure": {"cell": {"a": 9.942, "b": 7.578, "c": 4.384, "beta": 91.17}, "sites": [["Ag", "4i", 0.3758, 0, 0.2441], ["Ru", "2a", 0, 0, 0], ["F", "4i", 0.1488, 0, 0.271], ["F", "4i", 0.395, 0, 0.7448], ["F", "8j", 0.0859, 0.1765, 0.7785]], "relaxed_in": "r²SCAN", "starting_structure": "a calculated one from the Alexandria database"}, "ground_state": {"method": "r²SCAN", "program": "dft", "energy_above_hull_meV_per_atom": 42, "magnetic_order": "antiferromagnetic", "kind_of_order_is_decided_in_this_method": false}, "notes_on_the_results": {"notes": ["It isn't an altermagnet, since a translation takes one spin's atoms to the other's, which makes the two spins' bands the same at every k-point. None of the orders that were searched is one.", "The remaining notes are on the crystal's structure and ground state.", "The magnetic order is undecided, since the lowest states are too close to rank with confidence.", "The ground state leaves out spin–orbit coupling, which is strong on Ru, and can change or remove the moments, and with them the order and any gap."]}}